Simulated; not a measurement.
{"formula": "Ca5LaGa6", "space_group": "Cmmm", "property": "relaxed structure and formation energy", "method": {"name": "r²SCAN", "program": "dft", "known_error": "On alloys and other crystals with few anions or none in our tests, it missed measured formation enthalpies by 0.05 eV per atom and volumes by 1.5% on average. Its competing phases and elements may have used any of our builds. Put on one zero, their energies agreed within 0.13 meV per atom in nine of ten, but about one magnetic run in fifty ended in another state."}, "notes": ["A learned potential took the relaxation's first steps, and DFT finished it. No distortion of lower symmetry was looked for, except any that an order of spins or orbitals brings, so the crystal may be unstable against one.", "The hull is built from a list of measured and predicted phases of these elements, in the same method. Most of those were relaxed by a learned potential and then loosely by DFT, which in a few left the potential's cell as it was.", "The states at the Fermi level are averaged over about 0.1 eV.", "A label such as Ca1 counts that element's sites, in the structure's order.", "The formation energy is relative to fcc Ca, double hcp La and α-Ga.", "Our list of phases has no other structure of this formula, so none was compared."], "structure": {"cell": {"a": 5.206, "b": 15.616, "c": 7.321}, "sites": [["Ca", "2a", 0, 0, 0], ["Ca", "4i", 0, 0.3354, 0], ["Ca", "4j", 0, 0.3291, 0.5], ["La", "2d", 0, 0, 0.5], ["Ga", "4l", 0, 0.5, 0.2448], ["Ga", "8n", 0, 0.1679, 0.2392]], "relaxed_in": "r²SCAN", "before_relaxation": {"source": "a calculated one from the Alexandria database", "space_group": "Cmmm", "cell": {"a": 5.201, "b": 15.627, "c": 7.431}, "sites": [["Ca", "2a", 0, 0, 0], ["Ca", "4i", 0, 0.3349, 0], ["Ca", "4j", 0, 0.3295, 0.5], ["La", "2d", 0, 0, 0.5], ["Ga", "4l", 0, 0.5, 0.2445], ["Ga", "8n", 0, 0.167, 0.2402]]}}, "values": {"formation_energy_eV_per_atom": -0.506, "energy_above_hull_meV_per_atom": 74, "cohesive_energy_eV_per_atom": 3.12, "band_gap_eV": 0.0, "states_at_fermi_level_per_eV_per_atom": 0.48, "unenhanced_sommerfeld_coefficient_mJ_per_K2_per_mol_of_atoms": 1.13, "density_g_per_cm3": 4.23, "volume_Å3_per_atom": 24.8, "magnetic_order": "none", "dimensions_of_bonding": 3, "is_polar": false, "nearest_neighbours_Å": {"Ca–Ga": 3.13, "La–Ga": 3.2}, "neighbours": {"Ca1": "8 Ga (4 at 3.15 and 4 at 3.16 Å), 4 Ca at 3.66 Å and 2 La at 3.66 Å", "Ca2": "8 Ga (2 at 3.13, 4 at 3.14 and 2 at 3.15 Å) and 6 Ca (4 at 3.66 and 2 at 3.73 Å)", "Ca3": "8 Ga (2 at 3.16, 4 at 3.23 and 2 at 3.26 Å), 4 Ca (2 at 3.59 and 2 at 3.66 Å) and 2 La at 3.73 Å", "La": "8 Ga (4 at 3.20 and 4 at 3.24 Å) and 6 Ca (2 at 3.66 and 4 at 3.73 Å)", "Ga1": "6 Ca (2 at 3.13, 2 at 3.16 and 2 at 3.26 Å) and 2 La at 3.20 Å", "Ga2": "7 Ca at 3.14 to 3.23 Å and 1 La at 3.24 Å"}, "shortest_distances_of_other_pairs_Å": {"Ga–Ga": 3.5}, "lowest_mixture_of_other_formulas": [{"formula": "Ca8Ga7", "space_group": "P2_13", "share_of_atoms": 0.66, "formation_energy_eV_per_atom": -0.519, "structure_is_by_analogy": true}, {"formula": "LaGa2", "space_group": "P6/mmm", "share_of_atoms": 0.25, "formation_energy_eV_per_atom": -0.819, "structure_is_from": "the Materials Project"}, {"formula": "Ca28Ga11", "space_group": "Imm2", "share_of_atoms": 0.09, "formation_energy_eV_per_atom": -0.362, "structure_is_from": "the Materials Project"}], "energy_above_that_mixture_meV_per_atom": 74}, "notes_on_the_results": {"notes": ["No moments survive from a start with parallel spins."]}, "run_times": {"relaxation_and_ground_state": ["The learned potential PET-MAD, first guess at the structure, which DFT may not use (12 atoms): 9 s on 4 vCPUs (AMD EPYC).", "r²SCAN single point, 3 runs (12 atoms): from 13 s (120 k-points, light settings) to 27 s (36 k-points, spin-polarised) on 4 vCPUs (AMD EPYC), summing to 66 s.", "r²SCAN single point (12 atoms, 320 k-points): 11 s on 16 vCPUs (AMD EPYC).", "r²SCAN relaxation (12 atoms, 144 k-points, 4 steps): 12 s on 16 vCPUs (AMD EPYC).", "r²SCAN single point with band energies (12 atoms, 144 k-points, bands at 134 k-points): 18 s on 16 vCPUs (AMD EPYC).", "Together these used 16 vCPU-minutes."]}}